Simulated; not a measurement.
{"formula": "La4Au2N", "space_group": "I4/mmm", "property": "optical response and colour of a metal", "method": {"name": "r²SCAN", "program": "dft", "known_error": "In our tests on 21 metals, its reflectance near 633 nm missed the measured one by 4 percentage points in the median, but by 19 to 28 in copper, TiN and AuAl₂, and in an earlier test by 38 in VN."}, "notes": ["The spectrum is that of independent particles, without local fields or spin–orbit coupling. The free electrons' damping isn't calculated, but taken as 0.1 eV. The transitions between bands are smeared by 0.1 eV, and their lifetimes, which would smooth peaks and dips, are left out.", "A reflectance is a flat surface's at normal incidence, and the colour is that of its mirror reflection in daylight. They and ε are means over polarisations. The film is free-standing and has that mean ε, and the sunlight is AM1.5G. The sphere is far smaller than the wavelength, and a value for a range is a mean over photon energy.", "r²SCAN puts the filled d bands of Au too high, so any transitions from them begin too low, in a true metal by some tenths of an eV. r²SCAN misplaces the f levels of La, so the transitions from or to them are unreliable.", "The lowest plasmon is taken as the first energy at which ε₁ rises through zero with an ε₂ under 2, or under 5 if that zero is sharp. The strongest peak of energy loss can lie far higher. Over 8 eV ε₁ often grazes zero, so the plasmon can be many eV wide, and another zero could have counted. Its energy hasn't been tested against measurement."], "structure": {"cell": {"a": 5.077, "c": 14.956}, "sites": [["La", "4c", 0, 0.5, 0], ["La", "4e", 0, 0, 0.1769], ["Au", "4e", 0, 0, 0.3721], ["N", "2a", 0, 0, 0]], "relaxed_in": "r²SCAN", "starting_structure": "a calculated one from the Alexandria database"}, "values": {"unscreened_plasma_energy_of_free_electrons_eV": 3.01, "least_unscreened_plasma_energy_over_polarisations_eV": 1.43, "polarisation_of_plasmon_and_onset": "across c", "lowest_plasmon_eV": 11.25, "interband_onset_eV": null, "reflectance_percent": {"450 nm": 45, "550 nm": 53, "633 nm": 55, "650 nm": 53}, "permittivity_at_633_nm": {"ε1": -2.0, "ε2": 18}, "interband_ε2": {"0.5 eV": 42, "0.75 eV": 23, "1 eV": 25, "1.25 eV": 18, "1.5 eV": 14, "2 eV": 17, "3 eV": 5.9, "5 eV": 8.2}, "plasmonic_quality_−ε1/ε2_at_633_nm": 0.11, "colour_CIELAB": {"L*": 78, "a*": 1, "b*": 9, "C*": 9}, "sunlight_absorbed_by_an_opaque_piece_percent": 47, "daylight_through_a_10_nm_film_percent": 35, "width_of_hyperbolic_range_eV": 0.0, "absorption_of_a_small_sphere_in_water_um2_per_um3": {"400 to 700 nm": 27, "700 to 1350 nm": 7.8}, "mean_interband_ε2_from_800_to_2500_nm": 23}, "ground_state": {"method": "r²SCAN", "program": "dft", "energy_above_hull_meV_per_atom": 56, "magnetic_order": "none"}, "notes_on_the_results": {"notes": ["The free electrons' plasma energy is 3.01 eV (3.5 across c and 1.4 along c). The plasmon is given for light polarised across c, where the crystal conducts best. That polarisation's ε₁ first rises through zero at 1.60 eV, but with an ε₂ of 14 that is too damped to count as a plasmon. The lowest zero that is sharp, or has little loss, is the plasmon at 11.25 eV.", "Up to 8 eV, the mean ε₂ of the transitions between bands has local peaks of 18 at 1.9 eV and 8.2 at 5.0 eV. For light polarised across c, the ε₂ of the transitions between bands is already over 1 at 0.3 eV, the lowest energy that is looked at, so no onset is given. A clear window, in which it stays under 1 just above the plasmon, is looked for only where the plasmon lies under 5 eV.", "At 633 nm, by axis, ε is −3.6 + 16i across c and 1.2 + 22i along c.", "Between 0.5 and 5 eV, a small sphere of it in water absorbs with its most prominent peak at 4.31 eV, where its cross-section for each volume is 48 μm² per μm³ and ε is 0.87 + 4.1i for the polarisation that absorbs most. The sphere's plasmon needs ε₁ near −3.5 and a small ε₂.", "From 6.81 eV to 7.65 eV, ε₁ is negative for one polarisation and positive for another, and that is the widest of several such stretches. But to count as hyperbolic it has to be larger in size than ε₂ in both, and no such range is 0.05 eV wide. Within that stretch it comes nearest at 7.28 eV, where ε is 0.82 + 4.3i across c and −2.9 + 3.7i along c."]}, "run_times": {"this_property": ["r²SCAN single point with independent-particle optics (7 atoms, 288 k-points, 144-point k-mesh for the optics, 146 bands, k·p interpolation between the k-points): 65 s on 4 vCPUs (Intel Xeon)."]}}